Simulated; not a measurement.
{"formula": "CuNbO3", "space_group": "C2/m", "property": "large polarons", "method": {"name": "r²SCAN, by Fröhlich's model and Feynman's solution of it, from the band masses, the Born charges and the vibrations at Γ", "program": "dft", "known_error": "In our tests on six simple semiconductors and halides, the electrons' coupling lay within 20% of the value that follows from measurements in five (listed by Devreese, arXiv:cond-mat/0004497) and was half of it in CuCl (whose measured phonon we took from memory), and holes, edges of d or f bands and compounds of Pb, Bi or Po weren't tested."}, "notes": ["Masses are in electron masses, at the polar phonons' energy from each band edge, and α is the Fröhlich coupling. The model leaves out short-range forces, which can trap a carrier whatever its α.", "Here k is in the reciprocal vectors of the cell that is given.", "The remaining notes are on the crystal's structure and ground state.", "r²SCAN binds monovalent Cu in oxides too weakly against divalent Cu and the metal, by about 0.1 eV for each Cu atom in our test against measurement. So it makes Cu₂O unstable against CuO and Cu, though the real one is stable.", "r²SCAN puts Cu's and Ag's filled d levels too high, so such a compound's gap is typically 0.8 to 1.5 eV too narrow, and can close."], "caution": "Some of these results are doubtful; see the notes after them.", "values": {"electron_frohlich_coupling": 3.35, "electron_polaron_binding_meV": 244, "electron_polaron_mass_m_e": 11, "hole_frohlich_coupling": null, "hole_polaron_binding_meV": null, "hole_polaron_mass_m_e": null, "mean_longitudinal_polar_phonon_meV": 71}, "structure": {"cell": {"a": 9.544, "b": 8.55, "c": 6.745, "beta": 90.47}, "sites": [["Cu", "4g", 0, 0.1536, 0], ["Cu", "4i", 0.2185, 0, 0.2057], ["Nb", "4h", 0, 0.2014, 0.5], ["Nb", "4i", 0.252, 0, 0.7297], ["O", "4i", 0.1287, 0, 0.4435], ["O", "4i", 0.3161, 0, 0.9803], ["O", "8j", 0.0956, 0.1635, 0.761], ["O", "8j", 0.131, 0.3381, 0.3913]], "relaxed_in": "r²SCAN", "starting_structure": "a measured one from the Crystallography Open Database"}, "ground_state": {"method": "r²SCAN", "program": "dft", "energy_above_hull_meV_per_atom": 32, "magnetic_order": "none"}, "notes_on_the_results": {"notes": ["ε∞ is 5.78 and ε₀ is 18.3, and 1/ε∞ − 1/ε₀, as a mean over directions, is 0.116. The longitudinal polar modes that screen most lie between 34 and 113 meV. One mean stands for them only roughly.", "Electrons, at a point near k = (0, 0.58, 0): the conductivity mass is 4.0, and α uses ⟨√m⟩² = 4.2. Summed over the polar modes, α is 3.35, and with a mean phonon of 69 meV the length √(ħ/2mω) is 3.6 Å. The polaron is bound by 244 meV, and its mass is 11. With the band's anisotropy, the coupling adds to the polaron's mass, to first order, as α = 4.84 would in a round band. By direction and band, the masses run from about 1.4 to 19 or more, so one mass stands for them only roughly. So heavy a carrier, with so short a length, may really be a small polaron, which this model doesn't describe. Many carriers would lie further from the edge than the band was followed, so the conductivity mass and the polaron's mass are rough. The band is no ellipsoid, and by a rough estimate its warping could change the polaron's mass by a tenth to a fifth.", "Holes, at Γ: the conductivity mass is 20, and α uses ⟨√m⟩² = 15. Summed over the polar modes, α is 6.41, and with a mean phonon of 71 meV the length √(ħ/2mω) is 1.9 Å. The polaron is bound by 519 meV, and its mass is 220. With the band's anisotropy, the coupling adds to the polaron's mass, to first order, as α = 7.32 would in a round band. By direction and band, the masses run from about 6.4 to 31 or more, so one mass stands for them only roughly. The polaron's binding and mass are unsure, since so strongly coupled a carrier may well trap itself and hop, which a large polaron's model doesn't describe. Many carriers would lie further from the edge than the band was followed, so the conductivity mass and the polaron's mass are rough. None of these numbers for the holes counts as a value, since in r²SCAN another valley at the zone-boundary point k = (1, 0, −0.5), or a flat stretch of the band, lies within 0.05 eV of their edge, and the model leaves that out.", "Each band within 0.12 eV of an edge is calculated out to 0.4 Å⁻¹ from it, and interpolated smoothly between the calculated directions. The conductivity mass is from the carriers' mean squared speed in those bands, by Boltzmann's weights. Their kT is set to two fifths of the phonons' energy, so that a parabolic band's current would be carried at that energy.", "For the coupling and the range of masses, a band is taken as a parabola in each direction, which understates α and the polaron's mass where it flattens further out. Where it doesn't reach the phonons' energy, the parabola is fitted where it comes nearest to that, and is rough. In the coupling, a split-off band counts by its Boltzmann factor at 300 K, or is left out if it's over 0.04 eV away and flat in some direction. A polaron's mass is the conductivity mass times the factor that Feynman's whole solution gives for the ellipsoid that best fits its band.", "With so narrow a calculated gap, ε∞ and a light band's mass can be far off, and the polarons' values with them."]}, "run_times": {"this_property": ["r²SCAN DFPT Γ-point phonons, permittivity and Born charges with their ground state (20 atoms, 96 k-points, 384-point k-mesh for the field's response in a reduced basis): 15 min on 16 vCPUs (AMD EPYC).", "r²SCAN single point with band energies, 2 runs (20 atoms, 36 k-points): 10 s (bands at 105 k-points) and 14 s (bands at 196 k-points) on 16 vCPUs (AMD EPYC).", "r²SCAN single point with band energies, 24 runs (20 atoms, 36 k-points): from 16 s to 2.0 min (both of those: bands at 17 k-points) on 4 vCPUs (Intel Xeon), summing to 18 min.", "Together these used 5.2 vCPU-hours."]}}